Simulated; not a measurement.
{"formula": "C24H24MnN2O8", "space_group": "P-1", "property": "Bader charges", "method": {"name": "r²SCAN+rVV10, with Bader's analysis of the density", "program": "our DFT code", "known_error": "In our tests on over 100 crystals, our DFT code's and VASP's mean charges of an element differed by 0.01 e in the median, and by about 0.3 e at most, in perchlorates, where our DFT code's match a calculation with all the electrons."}, "notes": ["Sites are numbered by element in the order of the structure's list, and are given only where an element's atoms differ by 0.05 e or more.", "A Bader charge is not an oxidation state: in a salt it's usually smaller, and in an alloy it also counts how the atoms share the space.", "Our own script averages the atoms' charges, and gives any maximum of the density on a bond between two like atoms of a non-metal or metalloid to those atoms.", "The remaining notes are on the crystal's structure and ground state.", "Without a U, the gap in r²SCAN+rVV10 of a compound with moments on an open d shell can be several times too narrow.", "r²SCAN+rVV10 can choose the wrong magnetic order, or give one to a crystal that really has none."], "caution": "The crystal's structure or ground state is in some doubt; see the notes after the results.", "values": {"mean_charges_e": {"N": -1.36, "H": 0.26, "Mn": 1.58, "C": 0.22, "O": -1.28}, "charges_of_unlike_sites_e": {"H1": 0.07, "H2": 0.05, "H3": 0.09, "H4": 0.63, "H5": 0.63, "H6": 0.04, "H7": 0.03, "H8": 0.65, "H9": 0.06, "H10": 0.08, "H11": 0.64, "H12": 0.12, "C1": 0.54, "C2": -0.03, "C3": -0.04, "C4": 1.74, "C5": -0.04, "C6": -0.01, "C7": -0.04, "C8": 0.0, "C9": 0.55, "C10": -0.03, "C11": -0.02, "C12": 0.0}, "mean_basin_volumes_Å3": {"N": 13.4, "H": 4.3, "Mn": 10.2, "C": 9.6, "O": 17.5}}, "structure": {"cell": {"a": 6.18, "b": 6.853, "c": 13.381, "alpha": 96.53, "beta": 96.31, "gamma": 112.64}, "sites": [["N", "2i", 0.1834, 0.1226, 0.1615], ["H", "2i", -0.0058, 0.6196, 0.3607], ["H", "2i", 0.013, 0.1097, 0.3899], ["H", "2i", 0.1427, 0.9567, 0.7922], ["H", "2i", 0.1096, 0.6686, 0.9222], ["H", "2i", 0.1621, 0.347, 0.9066], ["H", "2i", 0.157, 0.6849, 0.5437], ["H", "2i", 0.1516, 0.194, 0.5331], ["H", "2i", 0.2582, 0.7584, 0.0334], ["H", "2i", 0.2861, 0.7091, 0.69], ["H", "2i", 0.318, 0.2558, 0.7143], ["H", "2i", 0.3871, 0.2925, 0.916], ["H", "2i", 0.4741, 0.7904, 0.8683], ["Mn", "1a", 0, 0, 0], ["C", "2i", 0.0469, 0.0983, 0.2342], ["C", "2i", 0.1371, 0.1373, 0.3369], ["C", "2i", 0.1817, 0.6614, 0.3856], ["C", "2i", 0.2246, 0.6457, 0.2007], ["C", "2i", 0.2751, 0.699, 0.4883], ["C", "2i", 0.3269, 0.6799, 0.3115], ["C", "2i", 0.3391, 0.2311, 0.5544], ["C", "2i", 0.3818, 0.2064, 0.3699], ["C", "2i", 0.4183, 0.1916, 0.1916], ["C", "2i", 0.4317, 0.2661, 0.6571], ["C", "2i", 0.4776, 0.7652, 0.7068], ["C", "2i", 0.4825, 0.2461, 0.4791], ["O", "2i", -0.0007, 0.4429, 0.8238], ["O", "2i", 0.1968, 0.802, 0.9714], ["O", "2i", 0.2483, 0.2809, 0.9475], ["O", "2i", 0.3686, 0.7115, 0.1401]], "relaxed_in": "r²SCAN+rVV10", "starting_structure": "a measured one from the Crystallography Open Database"}, "ground_state": {"method": "r²SCAN+rVV10", "program": "our DFT code", "energy_above_hull_meV_per_atom": 146, "magnetic_order": "ferromagnetic", "kind_of_order_is_decided_in_this_method": false}, "notes_on_the_results": {"notes": ["The remaining notes are on the crystal's structure and ground state.", "Its volume ends 6% smaller than in the measured structure from which it began. The calculation leaves out thermal and zero-point expansion.", "The magnetic order is undecided, since the lowest states are too close to rank with confidence."]}, "run_times": {"this_property": ["Our DFT code, r²SCAN+rVV10 single point with Bader charges (59 atoms, 96 k-points, spin-polarised): 2.2 min on 16 vCPUs (AMD EPYC)."]}}